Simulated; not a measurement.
{"formula": "Ca3Ni2Ge4", "space_group": "C2/m", "property": "Bader charges", "method": {"name": "r²SCAN, with Bader's analysis of the density", "program": "our DFT code", "known_error": "In our tests on over 100 crystals, our DFT code's and VASP's mean charges of an element differed by 0.01 e in the median, and by about 0.3 e at most, in perchlorates, where our DFT code's match a calculation with all the electrons."}, "notes": ["Sites are numbered by element in the order of the structure's list, and are given only where an element's atoms differ by 0.05 e or more.", "A Bader charge is not an oxidation state: in a salt it's usually smaller, and in an alloy it also counts how the atoms share the space.", "Our own script averages the atoms' charges, and gives any maximum of the density on a bond between two like atoms of a non-metal or metalloid to those atoms.", "Electrons between the atoms, as in an electride, count as an atom's unless the density has a maximum there."], "values": {"mean_charges_e": {"Ca": 1.36, "Ni": -0.47, "Ge": -0.79}, "charges_of_unlike_sites_e": {"Ge1": -0.69, "Ge2": -0.89}, "mean_basin_volumes_Å3": {"Ca": 13.8, "Ni": 16.7, "Ge": 25.5}}, "structure": {"cell": {"a": 10.733, "b": 4.202, "c": 8.159, "beta": 106.17}, "sites": [["Ca", "2a", 0, 0, 0], ["Ca", "4i", 0.3856, 0, 0.3101], ["Ni", "4i", 0.3148, 0, 0.6497], ["Ge", "4i", 0.1151, 0, 0.4122], ["Ge", "4i", 0.2829, 0, 0.9227]], "relaxed_in": "r²SCAN", "starting_structure": "a calculated one from the Alexandria database"}, "ground_state": {"method": "r²SCAN", "program": "our DFT code", "energy_above_hull_meV_per_atom": 40, "magnetic_order": "none"}, "run_times": {"this_property": ["Our DFT code, r²SCAN single point with Bader charges (9 atoms, 576 k-points): 16 s on 16 vCPUs (AMD EPYC)."]}}